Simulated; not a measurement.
{"material": "amorphous SiO₂/largely crystalline HfO₂ with an oxide layer of 75% La and 25% Tl", "family": "dipole layers between amorphous silica and largely crystalline hafnia", "design": {"dopant": "Tl", "codopant": "La", "share": 75}, "added_cations_1e14_per_cm2": {"La": 5.44, "Tl": 1.81}, "method": "Learned potentials made this structure. NEP89 quenched the two films, and PET-MAD relaxed them, and then, with every mass set to 25 u, melted the middle of the stack at 5000 K, held it at 3200 K for 4.5 ps, cooled it to 1400 K in 9 ps and then to 100 K, and relaxed it. r²SCAN at 500 eV (PAW, Γ point, dipole correction) then relaxed it for up to 12 steps, towards 0.12 eV/Å. Atoms tagged 0 stayed where the potentials put them, and those tagged 2 moved as one body. The undoped stacks' and crystalline oxides' values were calculated beforehand in the DFT code, with the same PAW files. A threshold shift is the vacuum step of a blank, which is the same stack with a layer of HfO₂, less this stack's.", "check_against_measurements": "This method missed its check: for six elements, differences between mean shifts were 0.32 V off, where 0.25 was allowed and predicting no change gives 0.44. That supports a large change's direction, and not its size. The other quantities are unchecked. No measured shift was compared for Tl.", "limits": "There is no silicon channel, gate metal or fixed charge, and the layer was put at the interface by hand. The potentials have no explicit long-range electrostatics. PET-MAD's energies favour large dipoles more than r²SCAN's do, so it probably exaggerates differences between layers. The slab's free faces can set its gap. The melt's height is fixed by an assumed volume for each oxide, which the added thickness mostly repeats.", "note": "This is one small glass. Its step scatters from glass to glass by 0.6 to 1.2 V, depending on the layer, so only the mean of many is a prediction. A state's shares are as the DFT code divides it among the atoms, and another division would give other shares.", "zero_of_the_shifts": "The blank only adds HfO₂ to HfO₂, which should shift nothing, yet its vacuum step lies 0.26 ± 0.05 V from that of the stack with no layer, for an unknown cause. So the zero of these shifts is unsure by about that much, and those from the blank were mostly more negative than the measured ones.", "threshold_shift_of_all_cells_V": {"mean": -0.825, "standard_error": 0.069, "cells": 127, "mean_from_the_stack_with_no_layer": -0.556}, "r2SCAN": {"vacuum_step_hafnia_less_silica_eV": -0.7, "slab_gap_eV": 3.791, "highest_filled_state_shares": {"O": 0.61, "Si": 0.01, "Hf": 0.02, "La": 0.05, "Tl": 0.31}, "lowest_empty_state_shares": {"O": 0.43, "Si": 0.01, "Hf": 0.33, "La": 0.12, "Tl": 0.11}, "threshold_shift_V": -0.595, "largest_force_left_eV_per_angstrom": 0.298, "dopants": {"La": {"effective_coordination_number": 5.11, "oxygen_bond_angstrom": 2.406, "share_of_its_oxygens_on_Si": 0.55, "share_of_its_oxygens_on_Hf": 0.36}, "Tl": {"effective_coordination_number": 3.97, "oxygen_bond_angstrom": 2.667, "share_of_its_oxygens_on_Si": 0.6, "share_of_its_oxygens_on_Hf": 0.3}}, "Si_O_Si_bridges": 41, "oxygens_on_one_Si": 13, "O_O_bonds": 0}, "structure_from_the_learned_potentials": {"cell_angstrom": [10.5, 10.5, 29.0], "elements": "O O Si O O O O Si O O O Si O O O Si O Si Si O O O O O O O Si O Si Si O O O Si O O Si O Si O Si O O O O Si O O Si O Si O O O O Si O O Si O O Si Si O O Si Si O Si Si O O O O Hf O O O O O O O O O Hf Hf O Hf Hf O O Hf O Hf O O O Hf O Hf Hf O O O O O O Hf Hf O O O Hf Hf O O Hf O Hf O O Hf O O O Hf O O O O Hf Hf O Hf O O O Hf O O O O Hf Hf O O O La La La La O Tl La Tl O O O La O O O", "tags": "100010011000011001001011001001101010111110011001111100111000010011110011221211122212221211122112112121212221221112121211222212211112221121112121111111111111111111", "positions_angstrom": [[5.248, 0.938, 9.435], [10.329, 9.98, 5.313], [3.38, 1.358, 6.016], [6.757, 5.049, 8.21], [0.898, 9.385, 9.693], [6.169, 8.656, 5.513], [4.841, 9.188, 7.695], [0.668, 7.832, 12.642], [6.161, 4.48, 13.281], [3.032, 5.545, 5.088], [8.821, 7.913, 5.389], [7.364, 7.682, 6.057], [7.902, 3.769, 6.241], [8.309, 7.264, 10.056], [2.815, 2.269, 10.006], [0.332, 0.782, 6.132], [10.494, 8.426, 7.422], [4.043, 2.163, 9.018], [10.331, 9.633, 8.511], [9.469, 2.91, 8.237], [9.196, 4.755, 10.302], [4.723, 3.605, 8.837], [5.902, 5.216, 10.689], [5.126, 2.073, 11.726], [10.488, 4.592, 6.533], [1.016, 7.548, 5.122], [10.156, 3.671, 9.555], [3.54, 8.05, 5.751], [9.413, 3.357, 6.677], [6.288, 5.69, 12.221], [9.767, 2.703, 14.094], [0.295, 0.471, 7.735], [0.288, 2.615, 10.634], [10.304, 8.426, 5.791], [1.37, 6.973, 13.834], [1.853, 0.997, 5.696], [2.08, 9.645, 10.758], [7.936, 5.957, 12.268], [4.179, 0.315, 16.396], [7.508, 0.779, 11.441], [1.774, 2.176, 11.25], [9.912, 2.078, 5.809], [6.963, 6.157, 5.753], [6.952, 2.911, 9.933], [0.892, 4.594, 9.005], [3.625, 4.202, 5.854], [1.872, 6.428, 7.254], [2.031, 8.45, 11.858], [7.707, 8.43, 9.137], [3.574, 9.567, 10.053], [6.114, 4.228, 9.453], [1.748, 0.546, 11.524], [3.558, 1.579, 7.623], [3.666, 2.724, 5.165], [6.306, 9.034, 9.749], [4.953, 9.742, 9.215], [5.85, 0.027, 16.331], [4.324, 0.111, 5.549], [2.386, 6.914, 5.77], [5.187, 4.408, 6.222], [7.48, 7.823, 7.656], [8.994, 6.194, 11.061], [4.714, 9.126, 6.094], [2.556, 3.998, 7.078], [10.391, 6.759, 11.644], [7.182, 0.945, 15.831], [6.374, 1.677, 10.843], [3.315, 9.4, 16.472], [6.7, 4.818, 6.599], [1.29, 4.928, 7.49], [8.329, 10.445, 15.315], [8.806, 9.638, 9.054], [6.3, 5.597, 23.847], [1.05, 8.351, 22.087], [2.661, 3.152, 18.376], [1.041, 5.624, 21.896], [9.793, 6.978, 20.145], [0.997, 9.734, 18.231], [6.397, 4.39, 20.145], [4.553, 8.353, 22.075], [4.552, 0.378, 21.89], [6.3, 0.347, 23.843], [5.374, 6.937, 15.692], [2.797, 5.599, 23.841], [9.802, 9.471, 22.384], [8.048, 1.634, 23.48], [2.737, 4.464, 20.169], [8.048, 6.883, 23.477], [1.042, 0.603, 19.74], [2.807, 1.722, 19.9], [6.212, 6.845, 19.527], [4.55, 1.636, 23.474], [4.548, 3.102, 22.085], [4.539, 0.423, 19.731], [9.843, 5.309, 15.263], [9.799, 8.036, 23.912], [4.603, 9.291, 18.624], [7.938, 0.382, 19.77], [6.297, 8.038, 23.899], [4.478, 5.797, 19.752], [4.549, 6.888, 23.469], [8.163, 4.327, 18.204], [6.297, 2.788, 23.908], [9.569, 1.722, 19.76], [1.045, 3.099, 22.084], [9.796, 5.594, 23.847], [8.055, 8.348, 22.087], [9.816, 8.386, 18.683], [9.795, 4.218, 22.377], [9.796, 2.786, 23.905], [3.922, 6.659, 17.856], [9.816, 4.443, 20.232], [8.01, 5.856, 19.716], [2.796, 4.219, 22.377], [9.826, 9.722, 20.271], [2.803, 8.038, 23.898], [2.745, 8.437, 18.458], [9.803, 0.346, 23.856], [9.888, 3.295, 18.601], [2.829, 7.046, 20.061], [2.797, 2.787, 23.904], [2.802, 9.47, 22.373], [8.055, 0.372, 21.899], [4.55, 5.623, 21.892], [2.806, 3.776, 16.414], [1.048, 1.634, 23.476], [2.804, 0.346, 23.841], [4.537, 4.188, 18.384], [3.525, 5.336, 14.52], [6.329, 9.809, 20.346], [6.411, 3.3, 18.228], [6.299, 4.219, 22.379], [8.046, 3.095, 22.084], [1.046, 6.885, 23.476], [0.946, 1.965, 18.077], [8.376, 7.048, 18.055], [8.047, 5.622, 21.895], [1.097, 5.899, 19.802], [5.965, 4.055, 16.313], [1.015, 7.233, 18.209], [1.045, 0.376, 21.895], [2.676, 9.724, 20.178], [6.306, 9.471, 22.374], [4.361, 5.248, 16.372], [10.221, 9.041, 13.096], [6.785, 1.871, 14.538], [7.653, 1.987, 17.042], [4.523, 2.806, 13.776], [6.337, 8.195, 17.498], [9.048, 0.68, 13.231], [7.992, 4.049, 14.829], [3.995, 1.318, 17.714], [0.968, 0.408, 15.888], [3.89, 7.56, 14.031], [10.044, 7.583, 15.62], [5.408, 6.98, 12.543], [0.995, 4.478, 18.306], [2.186, 2.984, 12.566], [1.204, 4.38, 14.481], [6.271, 1.636, 19.372], [8.243, 9.696, 18.225], [3.756, 1.038, 15.028]]}, "structure_after_r2SCAN": {"cell_angstrom": [10.5, 10.5, 29.0], "elements": "O O Si O O O O Si O O O Si O O O Si O Si Si O O O O O O O Si O Si Si O O O Si O O Si O Si O Si O O O O Si O O Si O Si O O O O Si O O Si O O Si Si O O Si Si O Si Si O O O O Hf O O O O O O O O O Hf Hf O Hf Hf O O Hf O Hf O O O Hf O Hf Hf O O O O O O Hf Hf O O O Hf Hf O O Hf O Hf O O Hf O O O Hf O O O O Hf Hf O Hf O O O Hf O O O O Hf Hf O O O La La La La O Tl La Tl O O O La O O O", "tags": "100010011000011001001011001001101010111110011001111100111000010011110011221211122212221211122112112121212221221112121211222212211112221121112121111111111111111111", "positions_angstrom": [[5.247, 0.891, 9.371], [10.329, 9.98, 5.313], [3.38, 1.358, 6.016], [6.757, 5.049, 8.21], [0.914, 9.317, 9.653], [6.169, 8.656, 5.513], [4.841, 9.188, 7.695], [0.589, 7.747, 12.552], [6.156, 4.362, 13.249], [3.032, 5.545, 5.088], [8.821, 7.913, 5.389], [7.364, 7.682, 6.057], [7.902, 3.769, 6.241], [8.335, 7.221, 10.005], [2.763, 2.225, 9.944], [0.332, 0.782, 6.132], [10.494, 8.426, 7.422], [4.04, 2.162, 9.021], [10.331, 9.633, 8.511], [9.469, 2.91, 8.237], [9.15, 4.677, 10.316], [4.723, 3.605, 8.837], [5.939, 5.154, 10.686], [5.066, 2.184, 11.481], [10.488, 4.592, 6.533], [1.016, 7.548, 5.122], [10.143, 3.65, 9.546], [3.54, 8.05, 5.751], [9.413, 3.357, 6.677], [6.28, 5.617, 12.234], [9.522, 2.448, 14.12], [0.295, 0.471, 7.735], [0.246, 2.526, 10.563], [10.304, 8.426, 5.791], [1.184, 6.932, 13.817], [1.853, 0.997, 5.696], [2.082, 9.546, 10.734], [7.901, 5.985, 12.243], [3.92, -0.032, 15.993], [7.368, 0.678, 11.324], [1.715, 2.066, 11.169], [9.912, 2.078, 5.809], [6.963, 6.157, 5.753], [6.993, 2.85, 9.798], [0.87, 4.593, 9.002], [3.625, 4.202, 5.854], [1.872, 6.428, 7.254], [1.992, 8.341, 11.82], [7.717, 8.409, 9.138], [3.584, 9.498, 10.052], [6.136, 4.193, 9.437], [1.748, 0.453, 11.466], [3.558, 1.579, 7.623], [3.666, 2.724, 5.165], [6.304, 8.978, 9.749], [4.96, 9.696, 9.22], [5.59, -0.296, 16.148], [4.324, 0.111, 5.549], [2.386, 6.914, 5.77], [5.187, 4.408, 6.222], [7.48, 7.823, 7.656], [8.957, 6.138, 11.032], [4.714, 9.126, 6.094], [2.556, 3.998, 7.078], [10.401, 6.64, 11.547], [6.976, 0.53, 15.695], [6.33, 1.651, 10.692], [3.224, 8.989, 15.811], [6.7, 4.818, 6.599], [1.29, 4.928, 7.49], [8.132, 10.052, 15.182], [8.808, 9.629, 9.059], [5.658, 4.938, 23.558], [0.408, 7.692, 21.798], [2.019, 2.568, 18.067], [0.4, 4.964, 21.606], [9.162, 6.344, 19.872], [0.471, 9.08, 17.955], [5.781, 3.736, 19.878], [3.912, 7.694, 21.786], [3.91, -0.281, 21.601], [5.658, -0.312, 23.554], [5.074, 6.343, 15.681], [2.155, 4.939, 23.552], [9.16, 8.812, 22.095], [7.406, 0.975, 23.191], [2.076, 3.814, 19.854], [7.407, 6.224, 23.188], [0.43, -0.038, 19.457], [2.211, 1.076, 19.57], [5.571, 6.207, 19.316], [3.908, 0.976, 23.184], [3.906, 2.442, 21.795], [3.911, -0.146, 19.434], [9.473, 5.106, 15.026], [9.158, 7.376, 23.623], [3.84, 8.778, 18.293], [7.34, -0.242, 19.5], [5.656, 7.379, 23.61], [3.84, 5.18, 19.515], [3.908, 6.229, 23.179], [7.523, 3.804, 17.92], [5.656, 2.129, 23.619], [8.99, 1.068, 19.557], [0.404, 2.44, 21.795], [9.155, 4.935, 23.558], [7.414, 7.689, 21.798], [9.214, 7.749, 18.394], [9.153, 3.558, 22.088], [9.154, 2.127, 23.616], [3.295, 6.12, 17.659], [9.146, 3.782, 19.93], [7.399, 5.247, 19.443], [2.154, 3.56, 22.088], [9.214, 9.064, 19.983], [2.161, 7.378, 23.609], [2.101, 7.74, 18.369], [9.161, -0.314, 23.567], [9.187, 2.556, 18.286], [2.153, 6.39, 19.879], [2.155, 2.128, 23.615], [2.161, 8.811, 22.084], [7.413, -0.287, 21.61], [3.909, 4.964, 21.602], [2.244, 3.348, 16.191], [0.406, 0.975, 23.187], [2.162, -0.313, 23.552], [3.936, 3.619, 18.151], [3.202, 4.951, 14.358], [5.716, 9.139, 20.0], [5.79, 2.71, 18.027], [5.658, 3.56, 22.089], [7.404, 2.435, 21.795], [0.405, 6.226, 23.187], [0.339, 1.315, 17.816], [7.739, 6.476, 17.809], [7.405, 4.963, 21.606], [0.39, 5.189, 19.507], [5.39, 3.407, 16.081], [0.393, 6.562, 17.963], [0.403, -0.283, 21.606], [2.043, 9.084, 19.976], [5.664, 8.811, 22.084], [3.892, 4.751, 16.211], [10.094, 8.945, 12.897], [6.672, 1.524, 14.425], [7.44, 1.502, 16.997], [4.375, 2.645, 13.61], [5.738, 7.736, 17.398], [8.795, 0.478, 13.158], [7.695, 3.772, 14.952], [3.52, 0.829, 17.379], [0.767, -0.158, 15.578], [3.662, 7.284, 14.0], [9.614, 7.354, 15.322], [5.338, 6.852, 12.58], [0.278, 3.796, 17.992], [2.064, 2.863, 12.496], [0.837, 4.051, 14.338], [5.686, 1.007, 19.099], [7.696, 9.129, 17.932], [3.609, 0.818, 14.681]]}, "run_times": ["melt and quench of 2 cells with the learned potential PET-MAD, 64 runs (162 atoms): 4,202 to 8,250 s each on 4 vCPUs (AMD EPYC).", "r²SCAN relaxation, 127 runs (162 atoms): 141 to 1,299 s each on 16 vCPUs (AMD EPYC, Intel Xeon).", "HSE06 single point, 4 runs (162 atoms): 503 to 770 s each on 16 vCPUs (AMD EPYC, Intel Xeon)."]}